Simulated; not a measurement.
{"formula": "CsN3", "space_group": "I4/mcm", "property": "lattice thermal conductivity", "of": {"temperature_K": 600}, "method": {"name": "the phonons' Boltzmann equation with three-phonon, four-phonon and isotope scattering, and wave-like tunnelling between branches, on forces from r²SCAN", "program": "The DFT code, phono3py 4.13 and FourPhonon 1.3, with our own scripts for the force constants", "known_error": "In our tests near 300 K, some in PBEsol, crystals that were too anharmonic for this method or had imaginary modes came out at 0.3 to 4 times the measured value."}, "notes": ["Wavevectors q are in the reciprocal axes of the conventional cell.", "The remaining notes are on the crystal's structure and ground state.", "r²SCAN makes azides too stable beside N₂. So an azide can seem stable though the real one would release energy by giving off N₂.", "The gap in r²SCAN is typically 20 to 30% too narrow, by our tests."], "caution": "Some of these results are doubtful; see the notes after them.", "structure": {"cell": {"a": 6.573, "c": 8.089}, "sites": [["Cs", "4a", 0, 0, 0.25], ["N", "4d", 0, 0.5, 0], ["N", "8h", 0.1267, 0.6267, 0]], "relaxed_in": "r²SCAN", "starting_structure": "a measured one from the Crystallography Open Database"}, "values": {"conductivity_W_per_m_K": null}, "ground_state": {"method": "r²SCAN", "program": "dft", "energy_above_hull_meV_per_atom": 0, "magnetic_order": "none"}, "notes_on_the_results": {"notes": ["The conductivity isn't settled, since at 600 K the calculated widths of its phonons are on average 86.2% of their frequencies, counting none as over 100%, and we trust this perturbation theory only up to 8%. Without four-phonon scattering, whose calculated rates are unsure once they are so high, the mean width would be 19.0%. The fitted force constants give no imaginary phonon.", "The solution itself came to 3.04 W/(m K), as a mean over directions. That and the figures below may be far off, and count as no values. In our tests, crystals that were too anharmonic mostly came out at 0.4 to 0.9 times their measured conductivities, but CuI at 4 times. The force constants were fitted to the forces in 90 randomly displaced supercells, with Born charges found by perturbation theory with r²SCAN.", "By direction, the solution came to 4.53 W/(m K) in the plane of a and b, and 0.07 along c.", "The heat capacity is 1.61 MJ/(m³ K). In displacements as large as classical thermal motion's, the cubic forces are 28% of the harmonic ones. The strongest bonds set that figure, which says little of a loosely held atom. Over all the modes, most of which carry little heat, the phonons' widths are on average 86.2% of their frequencies, and would be 19.0% without four-phonon scattering. Four-phonon collisions make 81% of the scattering of those that carry the heat.", "Half of the heat is carried by phonons below 48 cm⁻¹, and nine tenths below 86, in a spectrum that reaches 2136 and whose widest gap runs from 1360 to 2084. Half is carried by free paths of over 0.34 nm, in modes that hold 1.7% of the heat capacity. Half is carried by phonons that are faster than 1.3 km/s, and half by those that live longer than 0.25 ps. These medians follow whichever modes still carry the heat, so more scattering can raise them. Those figures are of the mean over directions. In the worst one, half of the heat is carried by modes that hold 0.73% of the heat capacity, and the carriers' velocities have a median component that way of 1.0 km/s, and their lifetimes a median of 0.25 ps. In the best, those are 0.87%, 0.91 km/s and 0.25 ps.", "By frequency, in steps of 10 cm⁻¹ from zero, the shares of the heat are 8, 19, 8, 8, 9, 11, 17, 9, 4 and 3%, with 4% above 100. By branch, counted from the lowest at each wavevector, the first 6 carry 20, 19, 8, 5, 19 and 19%, and the other 18 together 10%.", "These are the 8 modes with the largest shares of the heat on this mesh of 1,458 wavevectors, each with its number of equivalent wavevectors, its frequency, speed and lifetime, and their joint share: branch 1 at q = (1/9, 0, 1/9), ×8, 11 cm⁻¹, 1.5 km/s, 2.3 ps, 4.6%; branch 1 at q = (1/9, 0, 0), ×4, 8 cm⁻¹, 1.4 km/s, 3.4 ps, 4.0%; branch 2 at q = (1/9, 0, 1/9), ×8, 11 cm⁻¹, 1.5 km/s, 1.00 ps, 2.1%; branch 2 at q = (1/9, 1/9, 2/9), ×8, 18 cm⁻¹, 1.4 km/s, 1.4 ps, 2.0%; branch 1 at q = (1/9, 1/9, 1/9), ×8, 13 cm⁻¹, 1.3 km/s, 1.4 ps, 2.0%; branch 1 at q = (1/9, 1/9, 0), ×4, 11 cm⁻¹, 1.3 km/s, 2.2 ps, 1.8%; branch 2 at q = (0, 0, 1/9), ×2, 6 cm⁻¹, 1.4 km/s, 4.0 ps, 1.6%; branch 1 at q = (0, 0, 1/9), ×2, 6 cm⁻¹, 1.4 km/s, 4.0 ps, 1.6%. The modes nearest Γ also stand for the longer waves that the mesh misses, so their shares, and those of the lowest frequencies, depend on the mesh. The four-phonon rates are sampled at random, so the lifetime and share of a mode that is scattered mostly that way can be far off.", "It would be 11% higher without four-phonon scattering, the same with one isotope of each element, and the same by relaxation times. Tunnelling between modes gives 99% of it, or 3.0 W/(m K), which is left out of the shares of the heat above. In grains of 100 nm, whose walls scatter every phonon, it is 3.04 W/(m K), or 100% as much. Of the heat in those grains, tunnelling aside, half is carried below 49 cm⁻¹ and nine tenths below 86, and the lowest three branches carry 47%. With the bulk crystal's tunnelling, the conductivity within such a grain is 4.53 W/(m K) along a, 4.53 along b and 0.07 along c. Tunnelling isn't calculated again for the mean values without four-phonon scattering, with one isotope of each element and in grains, but is held at 3.0 W/(m K).", "By the fitted force constants, the lowest optical mode at Γ is 47 cm⁻¹, moving the atoms mostly perpendicular to c, with 91% of its kinetic energy on Cs; and the lowest mode of the waves that double the cell, at q = (1/2, 1/2, 0), is 34 cm⁻¹, moving the atoms mostly perpendicular to c, with 94% of its kinetic energy on Cs. Under 40 cm⁻¹ the fit can be off by tens of cm⁻¹, and can hide a weak instability.", "At 600 K its phonons are strongly damped. Heat then also shifts their frequencies, which is left out, and can change the value by a third or more. The widths and the four-phonon share may be too high, and the conductivity too low, since the crystal has stiff bonds, with phonons up to 2136 cm⁻¹, and where such bonds swing, as in a molecular ion, this method can overstate four-phonon scattering.", "A separate calculation of its harmonic spectrum, by frozen waves, found no imaginary mode at its own wavevectors."]}, "run_times": {"this_property": ["Drawing of randomly displaced supercells: 1 s on 4 vCPUs (AMD EPYC).", "r²SCAN single point, 78 runs: from 8 s (32 atoms, 4 k-points) to 19 s (40 atoms, 4 k-points) on 4 vCPUs (AMD EPYC), summing to 18 min.", "r²SCAN single point, 16 runs (40 atoms): from 8 s to 16 s (both of those: 2×2×2 k-mesh) on 16 vCPUs (AMD EPYC), summing to 2.6 min.", "r²SCAN DFPT permittivity and Born charges with their ground state (8 atoms, 75 k-points, further k-points of its own for the field's response): 12 s on 4 vCPUs (Intel Xeon Platinum 8488C).", "phono3py and FourPhonon, phonon Boltzmann transport with three-phonon scattering and randomly sampled four-phonon processes, after a fit of force constants to given forces (8 atoms, 1,458 three-phonon q-points): 3.1 min on 16 vCPUs (AMD EPYC).", "Together these used 2.7 vCPU-hours."]}}